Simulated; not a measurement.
{"formula": "V3Cr2Mn", "space_group": "P4/mmm", "property": "electric field gradients and quadrupole couplings", "method": {"name": "r²SCAN", "program": "dft", "known_error": "In our tests on 74 crystals, none a known magnet or with a U, 83 quadrupole couplings lay typically 10% from the measured ones, but small ones can be far off, and in four salts with nearly degenerate d orbitals Fe's Mössbauer splittings were mostly 1.6 to 3 times too large."}, "notes": ["The gradients are for atoms at rest. Vzz is the tensor's principal value of largest size. A coupling is the size of eQVzz/h, for the isotope's tabulated quadrupole moment Q (Stone, IAEA, INDC(NDS)-0833, 2021). A site's number counts its element's sites in the structure's order.", "The gradients are those of the magnetic state, whose order, uneven filling of the orbitals or slight distortion can give a site a gradient or an asymmetry that the structure's symmetry forbids. Where it makes a site's atoms differ, the largest is given. An NQR line leaves out the hyperfine field of that order, which would split it.", "The remaining notes are on the crystal's structure and ground state.", "r²SCAN puts the magnetic metals Cr, Fe and Co too low in energy beside many of their compounds, so one that has been made can seem unstable, most of all where that element is among its competing phases.", "r²SCAN can give a metal moments that are too large, or that the real one lacks, and can choose the wrong order."], "caution": "Some of these results are doubtful; see the notes after them.", "structure": {"cell": {"a": 2.944, "c": 8.814}, "sites": [["V", "1a", 0, 0, 0], ["V", "2g", 0, 0, 0.3325], ["Cr", "2h", 0.5, 0.5, 0.168], ["Mn", "1d", 0.5, 0.5, 0.5]], "relaxed_in": "r²SCAN", "starting_structure": "a calculated one from the Open Quantum Materials Database"}, "values": {"sites": {"V1": {"Vzz_1e21_V_per_m2": -0.29, "asymmetry": 0.0, "Vzz_axis": "along c", "isotope": "51V", "quadrupole_coupling_size_MHz": 0.363, "highest_NQR_line_MHz": 0.078}, "V2": {"Vzz_1e21_V_per_m2": 0.15, "asymmetry": 0.0, "Vzz_axis": "along c", "isotope": "51V", "quadrupole_coupling_size_MHz": 0.19, "highest_NQR_line_MHz": 0.041}, "Cr": {"Vzz_1e21_V_per_m2": 1.02, "asymmetry": 0.0, "isotope": "53Cr", "quadrupole_coupling_size_MHz": 3.69, "highest_NQR_line_MHz": 1.84}, "Mn": {"Vzz_1e21_V_per_m2": -1.79, "asymmetry": 0.0, "isotope": "55Mn", "quadrupole_coupling_size_MHz": 14.3, "highest_NQR_line_MHz": 4.28}}}, "ground_state": {"method": "r²SCAN", "program": "dft", "energy_above_hull_meV_per_atom": 15, "magnetic_order": "ferrimagnetic"}, "notes_on_the_results": {"notes": ["At V1, a coarser mesh of k-points changes the gradient by 5%.", "By Löwdin's projections, V1's d orbitals hold 3.93 electrons, and dxy + dx²−y² − (dxz + dyz)/2 − dz² is +0.02, with z along the axis of Vzz; V2's d orbitals hold 3.94 electrons, and dxy + dx²−y² − (dxz + dyz)/2 − dz² is 0.00, with z along the axis of Vzz. These counts move charge from anions to cations, so they compare only between sites with like neighbours, and to about 0.03 electron. A positive imbalance makes Vzz more positive, but uneven p orbitals, which aren't counted, often outweigh it.", "At Cr and Mn, a coarser mesh of k-points may change the gradient by up to a quarter, or by 0.04 × 10²¹ V/m² where it is small."]}, "run_times": {"this_property": ["r²SCAN single point with electric field gradients (6 atoms, 5,292 k-points, spin-polarised): 53 s on 16 vCPUs (AMD EPYC).", "r²SCAN single point with electric field gradients (6 atoms, 2,250 k-points, spin-polarised): 1.9 min on 4 vCPUs (AMD EPYC).", "r²SCAN single point (6 atoms, 1,152 k-points, spin-polarised): 67 s on 4 vCPUs (AMD EPYC).", "Together these used 26 vCPU-minutes."]}}